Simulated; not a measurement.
{"formula": "HfTaC2", "space_group": "R-3m", "property": "orbital make-up of the electronic states", "method": {"name": "r²SCAN, with Löwdin's projections of the states", "program": "our DFT code", "known_error": "In our tests on 61 crystals, our DFT code and VASP agreed within 0.05 eV on a centre and 1 point on a share nine times in ten, but another choice of orbitals often changes a share by 10 to 60% of itself, and typically moves a centre by 0.1 eV, or by 0.3 for an early metal's d and 0.7 for a metal's p."}, "notes": ["Our DFT code projects the states on free atoms' orbitals, made orthogonal by Löwdin's method, and our own script averages over energy, so counts and shares are approximate.", "A shell's centre is the mean energy of the middle 80% of its filled states, over all its element's atoms, and its marks are the means around their 10% and 90% points. Its count includes its share of the bonds, so a formally empty shell has one too.", "Energies are from the Fermi level, and states are counted down to −17 eV. A shell may have gaps between its marks, so its centre is a mean and needn't be a level. Weight in a distant band can pull a mark far out, and the centre too.", "Densities of states are of both spins, and are converged to about 5%, except beside narrow peaks and in dips. Those at the Fermi level are averaged over about 0.1 eV, so beside a steep edge they take in its tail.", "The rest of the states lies in shells that aren't named, such as most elements' outer s, or in no orbital, as between the atoms. Most metals' empty p shells aren't projected on, so their neighbours' counts and shares take in part of that weight.", "These states are calculated without spin–orbit coupling, which would split Hf 5d and Ta 5d."], "values": {"filled_shells": {"Hf 5d": {"electrons_per_atom": 2.8, "centre_eV": null, "lower_mark_eV": null, "upper_mark_eV": -1.8}, "Ta 5d": {"electrons_per_atom": 3.6, "centre_eV": null, "lower_mark_eV": null, "upper_mark_eV": -1.6}, "C 2p": {"electrons_per_atom": 3.4, "centre_eV": -4.19, "lower_mark_eV": -6.3, "upper_mark_eV": -1.9}}, "states_at_the_fermi_level_per_eV_per_atom": 0.27, "mean_states_per_eV_per_atom_in_ranges_from_the_fermi_level": {"−1.5 to 0 eV": 0.18, "−0.3 to 0 eV": 0.26, "0 to 0.3 eV": 0.26, "0 to 1.5 eV": 0.28}, "shares_at_the_fermi_level_percent": {"Ta 5d": 45, "C 2p": 27, "Hf 5d": 23, "the rest": 4}, "states_at_the_fermi_level_per_eV_per_atom_of_its_element": {"Hf 5d": 0.25, "Ta 5d": 0.48, "C 2p": 0.15}}, "structure": {"cell": {"a": 3.209, "c": 15.779}, "sites": [["Hf", "3a", 0, 0, 0], ["Ta", "3b", 0, 0, 0.5], ["C", "6c", 0, 0, 0.2468]], "relaxed_in": "r²SCAN", "starting_structure": "a calculated one from the Materials Project"}, "ground_state": {"method": "r²SCAN", "program": "our DFT code", "energy_above_hull_meV_per_atom": 0, "magnetic_order": "none"}, "notes_on_the_results": {"notes": ["Part of Hf 5d lies far down, among the s bands, which pull its lower mark down to −11.5 eV, and can pull its centre too, which comes out at −4.82 eV, so neither is given as a value.", "Part of Ta 5d lies far down, among the s bands, which pull its lower mark down to −10.7 eV, and can pull its centre too, which comes out at −4.84 eV, so neither is given as a value.", "Within 1.5 eV of the Fermi level the density of states, per eV and atom and averaged over about 0.1 eV, is highest (0.32) at the upper end of that range. Within 1.5 eV of the Fermi level it is lowest (0.12) at −1.45 eV."]}, "run_times": {"this_property": ["Our DFT code, r²SCAN single point with density of states (4 atoms, 13×13×13 k-mesh, 24×24×24 k-mesh for the density of states): 7 s on 16 vCPUs (AMD EPYC)."]}}